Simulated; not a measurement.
{"formula": "K3TmNb2O8", "space_group": "P-3m1", "property": "relaxed structure and formation energy", "method": {"name": "r²SCAN", "program": "our DFT code", "known_error": "On compounds of trivalent lanthanides with 4f in the core in our tests, it missed measured volumes by 1.5% and five formation enthalpies by 0.1 eV per atom on average. Its competing phases and elements may have used any of our builds. Put on one zero, their energies agreed within 0.13 meV per atom in nine of ten, but about one magnetic run in fifty ended in another state."}, "notes": ["A learned potential took the relaxation's first steps, and DFT finished it. No distortion of lower symmetry was looked for, except any that an order of spins or orbitals brings, so the crystal may be unstable against one.", "The hull is built from a list of measured and predicted phases of these elements, in the same method. Most of those were relaxed by a learned potential and then loosely by DFT, which in a few left the potential's cell as it was.", "A label such as K1 counts that element's sites, in the structure's order.", "The formation energy is relative to bcc K, hcp Tm (taken without spin, though weak 5d moments would lower that metal by about 25 meV per atom in r²SCAN with 4f frozen), bcc Nb and O₂ molecules.", "Our list of phases has no other structure of this formula, so none was compared.", "Tm is calculated as trivalent, with its 4f electrons held in the core, so their moment and levels are left out. Its PAW file is pslibrary's, regenerated with an added f projector that was set by agreement with VASP.", "Holding 4f in the core leaves false steps in formation energy from one lanthanide to the next. In our tests against measurement, and relative to La₂O₃, the sesquioxides in plain r²SCAN are bound too weakly by 0.4 eV for each Pr, 0.25 for Nd and 0.1 for Sm, and too strongly by up to 0.1 for Tb to Er and 0.2 for Tm. Gd's and Lu's, with 4f in the valence, are 0.15 and 0.2 too weak on that scale. The steps are smaller in alloys. The energy above the hull mostly cancels these steps. A frozen 4f shell overstates the lanthanides' contraction. In our r²SCAN tests against measured cells, insulators' volumes were typically 2% too large with Pr or Nd and 1 to 2% too small with Dy to Tm, against 0.5% too large with Y, La or Lu. Tm's empty 4f level may really lie below the conduction band, and narrow the gap.", "The gap in r²SCAN is usually too narrow, unless a real 4f level lies inside it."], "structure": {"cell": {"a": 6.051, "c": 7.574}, "sites": [["K", "1a", 0, 0, 0], ["K", "2d", "1/3", "2/3", 0.3356], ["Tm", "1b", 0, 0, 0.5], ["Nb", "2d", "1/3", "2/3", 0.7707], ["O", "2d", "1/3", "2/3", 1.0072], ["O", "6i", 0.1683, 0.8317, 0.6766]], "relaxed_in": "r²SCAN", "before_relaxation": {"source": "a calculated one from the Alexandria database", "space_group": "P-3m1", "cell": {"a": 6.154, "c": 7.731}, "sites": [["K", "1a", 0, 0, 0], ["K", "2d", "1/3", "2/3", 0.3255], ["Tm", "1b", 0, 0, 0.5], ["Nb", "2d", "1/3", "2/3", 0.7639], ["O", "2d", "1/3", "2/3", 0.9995], ["O", "6i", 0.1678, 0.8322, 0.6736]]}}, "values": {"formation_energy_eV_per_atom": -2.863, "energy_above_hull_meV_per_atom": 25, "band_gap_eV": 4.91, "gap_is_direct": false, "least_direct_gap_eV": 4.99, "density_g_per_cm3": 4.15, "volume_Å3_per_atom": 17.15, "magnetic_order_without_4f_moments": "none", "dimensions_of_bonding": 3, "is_polar": false, "nearest_neighbours_Å": {"Nb–O": 1.79, "Tm–O": 2.21, "K–O": 2.49}, "neighbours": {"K1": "12 O (6 at 3.02 and 6 at 3.49 Å)", "K2": "10 O (1 at 2.49, 6 at 3.03 and 3 at 3.11 Å)", "Tm": "6 O at 2.21 Å [TmO₆ octahedron]", "Nb": "4 O (1 at 1.79 and 3 at 1.87 Å) [NbO₄ tetrahedron, angles 106 to 112°]", "O1": "1 Nb at 1.79 Å and 4 K (1 at 2.49 and 3 at 3.49 Å)", "O2": "1 Nb at 1.87 Å, 1 Tm at 2.21 Å and 4 K (1 at 3.02, 2 at 3.03 and 1 at 3.11 Å)"}, "shortest_distances_of_other_pairs_Å": {"K–Nb": 3.3, "K–Tm": 3.71}, "lowest_mixture_of_other_formulas": [{"formula": "KNbO3", "space_group": "R3m", "share_of_atoms": 0.536, "formation_energy_eV_per_atom": -2.777, "structure_is_from": "the Materials Project"}, {"formula": "K3NbO4", "space_group": "P-1", "share_of_atoms": 0.286, "formation_energy_eV_per_atom": -2.393, "structure_is_by_analogy": true}, {"formula": "Tm2O3", "space_group": "Ia-3", "share_of_atoms": 0.179, "formation_energy_eV_per_atom": -4.015, "structure_is_from": "the Materials Project"}], "energy_above_that_mixture_meV_per_atom": 25}, "notes_on_the_results": {"notes": ["Through its 6 O, Tm shares corners with 6 Nb. Through its 4 O, Nb shares corners with 3 Tm. That count leaves out K.", "No moments survive from a start with parallel spins.", "The band gap is indirect, from M to Γ. The least direct gap lies at Γ."]}, "run_times": {"relaxation_and_ground_state": ["The learned potential PET-OMat, first guess at the structure, which DFT may not use (14 atoms): 12 s on 4 vCPUs (AMD EPYC).", "Our DFT code, r²SCAN single point, 2 runs (14 atoms): 15 s (36 k-points, spin-polarised) and 19 s (144 k-points) on 4 vCPUs (Intel Xeon).", "Our DFT code, r²SCAN relaxation (14 atoms, 36 k-points, 7 steps): 15 s on 4 vCPUs (Intel Xeon).", "Our DFT code, r²SCAN single point with band energies, 2 runs (14 atoms, 36 k-points): 12 s (bands at 9 k-points) and 17 s (bands at 38 k-points) on 4 vCPUs (Intel Xeon).", "Together these used 6.0 vCPU-minutes."]}}